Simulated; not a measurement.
{"formula": "Ge3Sb2O9", "space_group": "P6_3/m", "property": "one free layer's structure and bands, and the energy to peel it off the crystal", "method": {"name": "r²SCAN+rVV10, with HSE06 for the gap that is marked so", "program": "dft", "known_error": "In our tests its exfoliation energies lay within the wide scatter of measurements for three crystals and 35% under the one measurement for a fourth, the gaps of 11 monolayers were on average a fifth narrower than tunnelling spectra give on a substrate (which itself narrows them), and the ionisation energies of three dichalcogenides were within 0.15 eV of the usual values on a substrate, so that with the narrow gaps their affinities came out 0.4 to 0.6 eV too large, while wide-gap BN's ionisation energy was 1.5 eV too small. Those tests were all without HSE06."}, "notes": ["The layer's other figures leave out spin–orbit coupling.", "The shortest contact between the crystal's layers is O–O.", "The layer was relaxed with about 14 Å of vacuum between its images, keeping its symmetry, and wasn't tested for distortions or unstable vibrations. Its cell is converged to about 0.3% by its stress, with any steps made between relaxations in fixed cells.", "The space group and the ground state are the bulk crystal's, as are the sizes of the errors in the later notes, though their warnings about the method hold for the layer too.", "The remaining notes are on the crystal's structure and ground state.", "The gap in r²SCAN+rVV10 is typically 20 to 30% too narrow, by our tests."], "caution": "Some of these results are doubtful; see the notes after them.", "values": {"exfoliation_energy_meV_per_Å2": 44.5, "exfoliation_energy_meV_per_atom": 137, "exfoliation_energy_without_relaxing_the_layer_meV_per_Å2": 56.3, "layer_band_gap_eV": 4.78, "layer_gap_is_direct": null, "layer_least_direct_gap_eV": 4.78, "layer_least_direct_gap_at": "K", "layer_band_gap_hse06_eV": 5.58, "layer_band_gap_with_spin_orbit_eV": 4.67, "layer_ionisation_energy_eV": 6.65, "layer_electron_affinity_eV": 1.88, "layer_magnetic_order": "none", "layer_thickness_between_outermost_nuclei_Å": 4.81, "layer_strain_when_freed_percent": 1.3, "layer_spacing_in_the_crystal_Å": 4.77, "shortest_contact_between_layers_Å": 2.76}, "structure": {"free_layer": {"layer_group_in_its_standard_setting": "p-6", "cell": {"a": 7.156, "b": 7.156, "gamma": 120.0}, "columns": ["element", "x", "y", "height_Å"], "atoms": [["Ge", 0.2818, 0.2126, 0.0], ["Ge", 0.7874, 0.0693, 0.0], ["Ge", 0.9307, 0.7182, 0.0], ["Sb", 0.6667, 0.3333, -2.403], ["Sb", 0.6667, 0.3333, 2.403], ["O", 0.4293, 0.3308, -1.446], ["O", 0.6692, 0.0985, -1.446], ["O", 0.9015, 0.5707, -1.446], ["O", 0.0641, 0.2584, 0.0], ["O", 0.1942, 0.9359, 0.0], ["O", 0.7417, 0.8058, 0.0], ["O", 0.4293, 0.3308, 1.446], ["O", 0.6692, 0.0985, 1.446], ["O", 0.9015, 0.5707, 1.446]], "relaxed_in": "r²SCAN+rVV10"}, "bulk_crystal": {"cell": {"a": 7.061, "c": 9.54}, "sites": [["Ge", "6h", 0.0815, 0.29, 0.25], ["Sb", "4f", "1/3", "2/3", 0.5184], ["O", "6h", 0.2649, 0.1917, 0.25], ["O", "12i", 0.0976, 0.433, 0.0985]], "relaxed_in": "r²SCAN+rVV10", "starting_structure": "a measured one from the Crystallography Open Database"}}, "ground_state": {"method": "r²SCAN+rVV10", "program": "dft", "energy_above_hull_meV_per_atom": 54, "magnetic_order": "none"}, "notes_on_the_results": {"notes": ["The layer's gap comes out indirect, with its valence top at Γ and its conduction bottom at K, but by under 0.1 eV, too little for the method to settle.", "In HSE06, by the DFT code, at the same positions and without spin–orbit coupling, the layer's gap is 5.58 eV, direct or nearly so. The crystal's gap in HSE06 is 4.47 eV.", "In the DFT code's r²SCAN+rVV10, the layer's gap is 4.67 eV with spin–orbit coupling and 4.78 eV without."]}, "run_times": {"this_property": ["r²SCAN+rVV10 single point, 4 runs: from 17 s (14 atoms, 9 k-points, cell with vacuum) to 21 s (28 atoms, 48 k-points) on 4 vCPUs (AMD EPYC), summing to 78 s.", "r²SCAN+rVV10 single point, 6 runs (28 atoms, 48 k-points): 7 to 14 s each on 16 vCPUs (AMD EPYC), summing to 70 s.", "r²SCAN+rVV10 relaxation in a fixed cell, 3 runs (14 atoms, 16 k-points, cell with vacuum): from 11 s to 12 s (both of those: 6 steps) on 16 vCPUs (AMD EPYC), summing to 35 s.", "r²SCAN+rVV10 single point with band energies, 4 runs (14 atoms, 16 k-points, cell with vacuum): from 14 s (bands at 20 k-points) to 29 s (bands at 39 k-points) on 16 vCPUs (AMD EPYC), summing to 81 s.", "HSE06 single point with band energies, 2 runs: 27 s (14 atoms, 9 k-points, bands at 2 k-points, cell with vacuum) and 31 s (28 atoms, 18 k-points, bands at 1 k-point) on 16 vCPUs (AMD EPYC).", "r²SCAN+rVV10+SOC single point with band energies, 2 runs (14 atoms, 9 k-points, cell with vacuum): 20 s (with a search for the band edges over many further k-points) and 27 s (bands at 9 k-points) on 16 vCPUs (AMD EPYC).", "Together these used 83 vCPU-minutes."]}}